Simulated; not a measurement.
{"formula": "Sr2NiTeO6", "space_group": "P2_1/c", "property": "band gap", "method": {"name": "HSE06, without phonons or spin–orbit coupling, but for the values that name the coupling", "program": "dft", "known_error": "In our tests on 44 magnetic insulators of 3d metals, HSE06 missed the measured gap, mostly an edge of absorption, by 0.7 eV on average, and was usually too wide."}, "notes": ["Whether the gap is direct is judged in the zone of the magnetic cell, which is twice as large as the crystal's primitive cell and folds its bands.", "Excitations within a partly filled d shell can absorb light far below this gap.", "That is with the moments along c, and is only an estimate, since a magnet's band edges may be other states in the two methods.", "The remaining notes are on the crystal's structure and ground state.", "r²SCAN+U can choose the wrong magnetic order, or give one to a crystal that really has none."], "values": {"band_gap_eV": 3.83, "gap_type": "direct", "least_direct_gap_eV": 3.83, "band_gap_with_spin_orbit_eV": 3.83, "sizes_of_the_largest_moments_within_atomic_spheres_μB": {"Ni": 1.73}}, "measured": ["Measured on Sr2NiTeO6 (C2/m): band gap 3.71 eV (powder, 298 K, diffuse reflectance).", "Measured on Sr2NiTeO6 (C2/m): band gap 3.97 eV (powder, diffuse reflectance).", "Measured on Sr2NiTeO6 (C2/m): optical gap 3.97 eV (at room temperature, by diffuse reflectance, on a powder).", "Measured on Sr2NiTeO6 (C2/m): optical gap 3.71 eV (from a Tauc plot for direct transitions, at 298 K, by diffuse reflectance, on a powder)."], "structure": {"cell": {"a": 5.629, "b": 5.588, "c": 9.7, "beta": 125.41}, "sites": [["Sr", "4e", 0.2523, 0.0148, 0.7496], ["Ni", "2a", 0, 0, 0], ["Te", "2d", 0.5, 0, 0.5], ["O", "4e", 0.2061, 0.0045, 0.2597], ["O", "4e", 0.2688, 0.721, 0.0281], ["O", "4e", 0.3092, 0.2381, 0.0279]], "relaxed_in": "r²SCAN+U (U = 2.4 eV on Ni)", "starting_structure": "a calculated one from the Alexandria database"}, "ground_state": {"method": "r²SCAN+U", "program": "dft", "energy_above_hull_meV_per_atom": 0, "band_gap_eV": 2.96, "band_gap_with_spin_orbit_eV": 2.96, "magnetic_order": "antiferromagnetic"}, "notes_on_the_results": {"notes": ["Spin–orbit coupling doesn't change the gap in r²SCAN+U on this structure, and so is taken not to change HSE06's."]}, "run_times": {"this_property": ["HSE06 single point (40 atoms, 16 k-points, spin-polarised): 50 s on 32 vCPUs (AMD EPYC)."]}}